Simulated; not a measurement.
{"formula": "Fe3Ni4Pt4", "space_group": "Immm", "property": "plasma frequency and Fermi velocity", "method": {"name": "r²SCAN", "program": "The DFT code and BoltzTraP2 26.3.1", "known_error": "In our tests on 28 metals, its plasma frequencies missed the measured ones by 13% in the median and were mostly too high, most of all in the magnets Fe and FeSn, at 1.7 and 2.6 times the measured."}, "notes": ["BoltzTraP2 interpolated the bands from 826 irreducible k-points. The sums over the Fermi surface are at 300 K, without spin–orbit coupling. The plasma frequency is Drude's, unscreened. All electrons are taken to have one mean free path λ, which isn't calculated. Correlations that make electrons heavier are left out.", "These are the figures of the magnetic order that is given, and can change much with that order.", "The remaining notes are on the crystal's structure and ground state.", "r²SCAN puts the magnetic metals Cr, Fe and Co too low in energy beside many of their compounds, so one that has been made can seem unstable, most of all where that element is among its competing phases.", "r²SCAN can give a metal moments that are too large, or that the real one lacks, and can choose the wrong order."], "structure": {"cell": {"a": 2.697, "b": 3.549, "c": 29.612}, "sites": [["Fe", "2a", 0, 0, 0], ["Fe", "4i", 0, 0, 0.3643], ["Ni", "4i", 0, 0, 0.0954], ["Ni", "4i", 0, 0, 0.2697], ["Pt", "4i", 0, 0, 0.1834], ["Pt", "4i", 0, 0, 0.4519]], "relaxed_in": "r²SCAN", "starting_structure": "a calculated one from the Alexandria database"}, "values": {"plasma_frequency_eV": 5.44, "rms_fermi_velocity_1e5_m_per_s": 4.48, "resistivity_times_mean_free_path_1e-16_ohm_m2": 9.94, "lowest_plasma_frequency_eV": 4.58, "highest_plasma_frequency_eV": 6.6, "resistivity_times_mean_free_path_along_best_axis_1e-16_ohm_m2": 5.79, "resistivity_times_mean_free_path_along_worst_axis_1e-16_ohm_m2": 19.4, "spin_polarisation_of_current_percent": 55}, "ground_state": {"method": "r²SCAN", "program": "dft", "energy_above_hull_meV_per_atom": 55, "magnetic_order": "ferromagnetic"}, "notes_on_the_results": {"notes": ["The plasma frequency is 6.60 eV along a, 4.92 along b and 4.58 along c, with a root mean square of 5.44.", "The resistivity times λ is 5.79 × 10⁻¹⁶ Ω m² along a, 12.9 along b and 19.4 along c, with a harmonic mean of 9.94.", "The mean plasma frequency is 4.78 eV for the majority spin and 2.59 eV for the minority spin, which add in squares. In these sums the two spins have 0.15 and 0.58 states per eV and atom, with root-mean-square velocities of 8.81 and 2.39 × 10⁵ m/s. With one relaxation time, the current's spin polarisation is 55%, in favour of the majority spin."]}, "run_times": {"this_property": ["r²SCAN single point with band energies, 8 runs (11 atoms, 648 k-points, spin-polarised): from 38 s (bands at 141 k-points) to 50 s (bands at 320 k-points) on 16 vCPUs, summing to 5.8 min.", "BoltzTraP2, band interpolation and Boltzmann transport, 3 runs (11 atoms): from 40 s (32 bands, 334 irreducible k-points) to 58 s (31 bands, 141 irreducible k-points) on 4 vCPUs (Intel Xeon), summing to 2.5 min.", "Together these used 1.7 vCPU-hours."]}}